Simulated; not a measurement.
{"formula": "Sn3WO6", "space_group": "C2/c", "property": "large polarons", "method": {"name": "r²SCAN+rVV10, by Fröhlich's model and Feynman's solution of it, from the band masses, the Born charges and the vibrations at Γ, with the response to a field in r²SCAN", "program": "dft", "known_error": "In our tests on six simple semiconductors and halides, the electrons' coupling lay within 20% of the value that follows from measurements in five (listed by Devreese, arXiv:cond-mat/0004497) and was half of it in CuCl (whose measured phonon we took from memory), and holes, edges of d or f bands and compounds of Pb, Bi or Po weren't tested."}, "notes": ["Spin–orbit coupling is left out. Where an edge is made of the levels of Sn or W, other than s levels, it can change that carrier's mass severalfold, and the other values change with the mass.", "Masses are in electron masses, at the polar phonons' energy from each band edge, and α is the Fröhlich coupling. The model leaves out short-range forces, which can trap a carrier whatever its α.", "Here k is in the reciprocal vectors of the cell that is given.", "The remaining notes are on the crystal's structure and ground state.", "The gap in r²SCAN+rVV10 is typically 20 to 30% too narrow, by our tests."], "values": {"electron_frohlich_coupling": 2.92, "electron_polaron_binding_meV": 136, "electron_polaron_mass_m_e": 2.8, "hole_frohlich_coupling": null, "hole_polaron_binding_meV": null, "hole_polaron_mass_m_e": null, "mean_longitudinal_polar_phonon_meV": 45}, "structure": {"cell": {"a": 12.684, "b": 8.04, "c": 13.693, "beta": 111.49}, "sites": [["Sn", "8f", 0.0733, 0.1262, 0.1171], ["Sn", "8f", 0.1624, 0.4364, 0.3721], ["Sn", "8f", 0.1668, 0.1494, 0.8844], ["W", "8f", 0.0792, 0.3689, 0.5913], ["O", "8f", 0.0441, 0.1453, 0.5432], ["O", "8f", 0.0455, 0.4004, 0.0796], ["O", "8f", 0.0634, 0.3568, 0.8799], ["O", "8f", 0.1707, 0.3417, 0.722], ["O", "8f", 0.1869, 0.3926, 0.5307], ["O", "8f", 0.2101, 0.1407, 0.0596]], "relaxed_in": "r²SCAN+rVV10", "starting_structure": "a calculated one from the Materials Project"}, "ground_state": {"method": "r²SCAN+rVV10", "program": "dft", "energy_above_hull_meV_per_atom": 35, "magnetic_order": "none"}, "notes_on_the_results": {"notes": ["ε∞ is 5.68 and ε₀ is 28.0, and 1/ε∞ − 1/ε₀, as a mean over directions, is 0.136. The longitudinal polar modes that screen most lie between 15 and 98 meV. One mean stands for them only roughly.", "Electrons, at a point near k = (0, 0.17, 0): the conductivity mass is 1.5, and α uses ⟨√m⟩² = 1.3. Summed over the polar modes, α is 2.92, and with a mean phonon of 45 meV the length √(ħ/2mω) is 8.1 Å. The polaron is bound by 136 meV, and its mass is 2.8.", "Holes, at a point near k = (0, 0.25, 0): the conductivity mass is 4.4, and α uses ⟨√m⟩² = 4.5. Summed over the polar modes, α is 5.45, and with a mean phonon of 45 meV the length √(ħ/2mω) is 4.3 Å. The polaron is bound by 268 meV, and its mass is 34. With the band's anisotropy, the coupling adds to the polaron's mass, to first order, as α = 7.32 would in a round band. By direction and band, the masses run from about 1.9 to 16 or more, so one mass stands for them only roughly. The polaron's mass is unsure, since at so strong a coupling it rises steeply with any error in α, and the carrier may trap itself. None of these numbers for the holes counts as a value, since in r²SCAN+rVV10 another valley at the zone-boundary point k = (0.5, 0.5, 0), or a flat stretch of the band, lies within 0.05 eV of their edge, and the model leaves that out.", "Each band within 0.12 eV of an edge is calculated out to 0.4 Å⁻¹ from it, and interpolated smoothly between the calculated directions. The conductivity mass is from the carriers' mean squared speed in those bands, by Boltzmann's weights. Their kT is set to two fifths of the phonons' energy, so that a parabolic band's current would be carried at that energy.", "For the coupling and the range of masses, a band is taken as a parabola in each direction, which understates α and the polaron's mass where it flattens further out. Where it doesn't reach the phonons' energy, the parabola is fitted where it comes nearest to that, and is rough. In the coupling, a split-off band counts by its Boltzmann factor at 300 K, or is left out if it's over 0.04 eV away and flat in some direction. A polaron's mass is the conductivity mass times the factor that Feynman's whole solution gives for the ellipsoid that best fits its band."]}, "run_times": {"this_property": ["r²SCAN+rVV10 finite-difference Γ-point phonons with their ground state (40 atoms, 30 k-points): 22 min on 16 vCPUs (AMD EPYC).", "r²SCAN DFPT permittivity and Born charges with their ground state (40 atoms, 30 k-points, further k-points of its own for the field's response): 68 s on 16 vCPUs (AMD EPYC).", "r²SCAN+rVV10 single point with band energies, 5 runs (40 atoms, 18 k-points): from 9 s (bands at 1 k-point) to 71 s (bands at 197 k-points) on 16 vCPUs (AMD EPYC), summing to 3.0 min.", "Together these used 6.9 vCPU-hours."]}}